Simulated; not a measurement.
{"material": "amorphous Hf₀.₈Si₀.₂O₂ on SiGe", "family": "amorphous insulators on silicon, germanium and other cubic channels", "design": {"channel": "SiGe", "host": "Hf", "guest": "Si", "share": 0.2, "nitrogen": 0}, "what": "one periodic stack of amorphous Hf₀.₈Si₀.₂O₂ and SiGe(001), with two interfaces", "formula": "Hf32Ge44O96Si52", "method": "A stack is periodic, with two abrupt interfaces on SiGe(001), and has no native oxide, interlayer, hydrogen or fixed charge. The insulator has just enough extra anions to take the electrons of the faces' cut bonds. The channel is an unstrained, ordered cell of eight atoms, and not a random alloy. The insulator was melted and quenched between the faces by the learned potential PET-MAD, with every mass set to 25 u, under restraints that keep the channel whole, its back bonds free of anions, the anions apart and the film unpolarised. Then r²SCAN relaxed it for up to about eight steps at one k-point, with the channel's inner planes held, and lined up the two sides by the potentials at their atoms. The insulator's edges are medians over 6 cells of the glass alone, which PET-MAD quenched and r²SCAN relaxed. They are from PBE0 with 1/ε∞ of exact exchange, in one snapshot of PET-MAD's zero-point and 300 K vibrations. The channel's edges are HSE06's at r²SCAN's lattice, with the valence edge raised as spin–orbit coupling raises r²SCAN's. The code is our DFT code, but for the channel's lattice and spin–orbit shift and the glass's ε∞, which are VASP's.", "check_against_measurements": {"summary": "This method failed its check, against internal photoemission from one group on 12 channels and photoemission from seven groups on silicon. Between channels, a change in the insulator's conduction edge over the channel's valence edge was 0.68 eV off (root mean square), where 0.5 was allowed and predicting no change gives 0.70. A change of insulator was 0.69 eV off for electrons, against 0.64, and 0.87 for holes, against 0.92. Without silica, both were about twice as far off as predicting no change. Against internal photoemission, the conduction edges of insulators other than silica lay 0.5 eV too low on silicon, on average, and 0.5 eV too high on germanium. Barriers for holes were 0.7 eV too high on average, and Al₂O₃'s and HfO₂'s on silicon 0.9 to 2.3 eV too high. Nine of the alloy channels weren't compared, SiGe among them. The channel's gap, which the barrier for electrons subtracts, is unchecked, as are the density, the permittivity and the bonds.", "properties": {}}, "caveats": ["The potential feels no long-range field, and it sets where the ions near the interface end up, and so the interface's dipole. Melting eight pairs again in r²SCAN moved their mean barriers by up to 0.7 eV, and the standard errors leave that out.", "A stack has a gap if r²SCAN gives it over 0.3 eV at its one k-point. The others are averaged in, and the mean is unsound if they are the majority.", "By our own rule, a cell is partly crystallised if its cations' strongest Bragg peak is over half a perfect crystal's. Glassy ones have 0.15 to 0.4 of it, and some lie between.", "The hybrid's gaps of these glasses can miss those of real films by about 2 eV either way. Silica's is 9.9 eV against a measured 8.9 (Afanas'ev and Stesmans, 2000)."], "this_stack": {"electron_barrier_ev": 2.512, "hole_barrier_ev": 3.205, "r2scan_gap_at_one_k_point_ev": 0.773}, "mean_of_all_stacks": {"electron_barrier_ev": 2.363, "hole_barrier_ev": 3.356, "percent_with_a_gap": 100.0}, "partly_crystallised": false, "strongest_bragg_peak_of_the_cations": 0.254, "mean_atom_of_the_channel_faces": {"bonds_to_insulator_anions": 2.0, "bonds_to_insulator_cations": 0.0, "bonds_along_the_face": 0.125, "share_with_under_four_bonds": 0.062}, "largest_force_left_ev_angstrom": 0.146, "quench_ps": 13.8, "structure_from_learned_potential": {"lattice_angstrom": [[11.106, 0.0, 0.0], [0.0, 11.106, 0.0], [0.0, 0.0, 30.529]], "sites_fractional": [["Si", 0.956, 0.9561, 0.4626], ["Ge", 0.3088, 0.2541, 0.4574], ["Si", 0.0661, 0.5465, 0.4564], ["Ge", 0.2009, 0.7201, 0.4441], ["Si", 0.5287, 0.0016, 0.4464], ["Ge", 0.7154, 0.2307, 0.4606], ["Si", 0.4406, 0.5269, 0.4718], ["Ge", 0.7516, 0.7386, 0.4535], ["Si", 0.1388, 0.3771, 0.4165], ["Ge", 0.384, 0.1065, 0.4047], ["Si", 0.1019, 0.8799, 0.4102], ["Ge", 0.3734, 0.6326, 0.4084], ["Si", 0.5926, 0.3595, 0.4149], ["Ge", 0.8804, 0.128, 0.4183], ["Si", 0.6296, 0.8631, 0.4043], ["Ge", 0.8845, 0.6027, 0.413], ["Si", 0.0074, 0.2516, 0.3698], ["Ge", 0.2366, 0.9938, 0.3642], ["Si", 0.9945, 0.7435, 0.3643], ["Ge", 0.2504, 0.4985, 0.3644], ["Si", 0.4976, 0.2429, 0.3615], ["Ge", 0.7545, 0.0049, 0.3652], ["Si", 0.5003, 0.7482, 0.3623], ["Ge", 0.735, 0.4899, 0.3687], ["Si", 0.1223, 0.125, 0.3183], ["Ge", 0.3778, 0.375, 0.3183], ["Si", 0.1223, 0.625, 0.3183], ["Ge", 0.3778, 0.875, 0.3183], ["Si", 0.6223, 0.125, 0.3183], ["Ge", 0.8778, 0.375, 0.3183], ["Si", 0.6223, 0.625, 0.3183], ["Ge", 0.8778, 0.875, 0.3183], ["Si", 0.0027, 0.0, 0.2728], ["Ge", 0.2472, 0.25, 0.2728], ["Si", 0.0027, 0.5, 0.2728], ["Ge", 0.2472, 0.75, 0.2728], ["Si", 0.5027, 0.0, 0.2728], ["Ge", 0.7472, 0.25, 0.2728], ["Si", 0.5027, 0.5, 0.2728], ["Ge", 0.7472, 0.75, 0.2728], ["Si", 0.1223, 0.375, 0.2274], ["Ge", 0.3778, 0.125, 0.2274], ["Si", 0.1223, 0.875, 0.2274], ["Ge", 0.3778, 0.625, 0.2274], ["Si", 0.6223, 0.375, 0.2274], ["Ge", 0.8778, 0.125, 0.2274], ["Si", 0.6223, 0.875, 0.2274], ["Ge", 0.8778, 0.625, 0.2274], ["Si", 0.0027, 0.25, 0.1819], ["Ge", 0.2472, 0.0, 0.1819], ["Si", 0.0027, 0.75, 0.1819], ["Ge", 0.2472, 0.5, 0.1819], ["Si", 0.5027, 0.25, 0.1819], ["Ge", 0.7472, 0.0, 0.1819], ["Si", 0.5027, 0.75, 0.1819], ["Ge", 0.7472, 0.5, 0.1819], ["Si", 0.1223, 0.125, 0.1364], ["Ge", 0.3778, 0.375, 0.1364], ["Si", 0.1223, 0.625, 0.1364], ["Ge", 0.3778, 0.875, 0.1364], ["Si", 0.6223, 0.125, 0.1364], ["Ge", 0.8778, 0.375, 0.1364], ["Si", 0.6223, 0.625, 0.1364], ["Ge", 0.8778, 0.875, 0.1364], ["Si", 0.0069, 0.9993, 0.092], ["Ge", 0.2494, 0.2514, 0.0878], ["Si", 0.006, 0.4975, 0.0894], ["Ge", 0.2476, 0.7535, 0.0907], ["Si", 0.505, 0.0009, 0.0907], ["Ge", 0.751, 0.246, 0.0909], ["Si", 0.502, 0.5041, 0.0917], ["Ge", 0.7489, 0.7469, 0.0891], ["Si", 0.1198, 0.3731, 0.0399], ["Ge", 0.3972, 0.1342, 0.0441], ["Si", 0.1282, 0.8842, 0.0451], ["Ge", 0.3881, 0.6385, 0.0469], ["Si", 0.6262, 0.3799, 0.0495], ["Ge", 0.8959, 0.13, 0.0466], ["Si", 0.6267, 0.8809, 0.045], ["Ge", 0.8862, 0.6255, 0.0437], ["Si", 0.01, 0.2363, 0.9917], ["Ge", 0.2476, 0.0302, 0.0005], ["Si", 0.0015, 0.7651, 0.0017], ["Ge", 0.2339, 0.5364, 0.0052], ["Si", 0.5211, 0.264, 0.9987], ["Ge", 0.7778, 0.9923, 0.0021], ["Si", 0.5118, 0.758, 0.9992], ["Ge", 0.7784, 0.466, 0.003], ["O", 0.1281, 0.1683, 0.846], ["O", 0.5224, 0.0365, 0.7559], ["O", 0.131, 0.1742, 0.746], ["O", 0.6335, 0.2508, 0.7308], ["Hf", 0.8915, 0.6809, 0.7223], ["O", 0.2412, 0.6213, 0.5783], ["Si", 0.4063, 0.1636, 0.5539], ["O", 0.2501, 0.7758, 0.8963], ["O", 0.1792, 0.5077, 0.8645], ["O", 0.8793, 0.8701, 0.9899], ["Hf", 0.1524, 0.9829, 0.7225], ["O", 0.2976, 0.935, 0.7724], ["O", 0.3992, 0.274, 0.8728], ["O", 0.3051, 0.6, 0.6608], ["Hf", 0.5466, 0.3431, 0.8431], ["Si", 0.2236, 0.604, 0.5263], ["Hf", 0.4732, 0.3563, 0.7264], ["O", 0.7902, 0.0366, 0.9419], ["Hf", 0.1542, 0.1218, 0.9071], ["O", 0.4744, 0.0302, 0.5606], ["O", 0.1235, 0.6525, 0.992], ["O", 0.8671, 0.3292, 0.9891], ["Hf", 0.1708, 0.517, 0.6941], ["O", 0.7895, 0.3061, 0.6778], ["O", 0.9068, 0.3588, 0.7709], ["Hf", 0.3636, 0.0011, 0.6331], ["O", 0.2894, 0.3618, 0.7137], ["Hf", 0.8466, 0.7052, 0.8392], ["O", 0.052, 0.9757, 0.8983], ["O", 0.9206, 0.4543, 0.5979], ["O", 0.4579, 0.6989, 0.7998], ["O", 0.7402, 0.0442, 0.6853], ["Hf", 0.4016, 0.0563, 0.8044], ["O", 0.9629, 0.9434, 0.5147], ["O", 0.9942, 0.755, 0.5877], ["O", 0.0205, 0.748, 0.8697], ["O", 0.7532, 0.7158, 0.5106], ["O", 0.3521, 0.2093, 0.771], ["O", 0.4842, 0.7852, 0.7228], ["O", 0.7251, 0.9729, 0.7657], ["O", 0.2354, 0.7335, 0.502], ["Hf", 0.1236, 0.6483, 0.9198], ["Si", 0.535, 0.7745, 0.8362], ["O", 0.9542, 0.1539, 0.6335], ["O", 0.6974, 0.3431, 0.7983], ["Hf", 0.3833, 0.8839, 0.9053], ["O", 0.825, 0.9397, 0.6066], ["O", 0.727, 0.2812, 0.5148], ["O", 0.1581, 0.3684, 0.7856], ["O", 0.8623, 0.136, 0.8029], ["Hf", 0.8937, 0.8863, 0.9148], ["O", 0.4364, 0.8445, 0.9666], ["Hf", 0.317, 0.7544, 0.7523], ["O", 0.0714, 0.375, 0.6784], ["O", 0.185, 0.8034, 0.7102], ["O", 0.7122, 0.7682, 0.7185], ["O", 0.4767, 0.925, 0.487], ["Hf", 0.6113, 0.9294, 0.7124], ["Si", 0.0867, 0.4092, 0.8889], ["O", 0.4839, 0.9119, 0.8436], ["O", 0.5549, 0.5828, 0.4944], ["O", 0.9316, 0.7861, 0.6714], ["O", 0.3045, 0.8117, 0.6221], ["O", 0.9745, 0.2069, 0.9382], ["Hf", 0.6479, 0.6035, 0.9142], ["Hf", 0.8364, 0.8519, 0.553], ["Hf", 0.897, 0.6154, 0.6207], ["Hf", 0.6105, 0.632, 0.5569], ["O", 0.505, 0.2695, 0.5517], ["O", 0.0158, 0.7749, 0.9475], ["O", 0.8516, 0.866, 0.4462], ["Hf", 0.8344, 0.4189, 0.832], ["O", 0.4752, 0.6174, 0.6015], ["O", 0.2911, 0.0431, 0.6877], ["O", 0.0934, 0.5434, 0.5105], ["O", 0.5146, 0.4756, 0.8925], ["O", 0.7576, 0.6947, 0.5912], ["Hf", 0.3585, 0.3987, 0.9153], ["O", 0.4709, 0.4081, 0.792], ["O", 0.8365, 0.5417, 0.683], ["O", 0.629, 0.2108, 0.9683], ["O", 0.9649, 0.9931, 0.7243], ["O", 0.5191, 0.733, 0.8873], ["O", 0.1371, 0.143, 0.9825], ["Hf", 0.643, 0.1891, 0.6584], ["Hf", 0.9389, 0.3252, 0.6417], ["Hf", 0.7634, 0.4119, 0.7311], ["O", 0.5871, 0.4983, 0.7214], ["O", 0.6496, 0.4556, 0.5672], ["O", 0.4694, 0.3884, 0.4505], ["Hf", 0.8952, 0.9536, 0.7854], ["O", 0.7369, 0.5541, 0.8571], ["Si", 0.5504, 0.923, 0.5343], ["O", 0.9897, 0.3424, 0.8564], ["O", 0.9112, 0.773, 0.7802], ["O", 0.6946, 0.2337, 0.5994], ["O", 0.6053, 0.1134, 0.4662], ["Hf", 0.1105, 0.7846, 0.6373], ["O", 0.196, 0.7309, 0.8072], ["O", 0.27, 0.5423, 0.9465], ["O", 0.6666, 0.7531, 0.8143], ["O", 0.7842, 0.7366, 0.9056], ["O", 0.3262, 0.5112, 0.5053], ["O", 0.5588, 0.1564, 0.828], ["O", 0.0415, 0.5816, 0.7399], ["O", 0.3242, 0.1472, 0.5976], ["O", 0.4976, 0.2842, 0.6673], ["Si", 0.3456, 0.6621, 0.6151], ["O", 0.2887, 0.0182, 0.9425], ["Hf", 0.1426, 0.8745, 0.8446], ["O", 0.3216, 0.188, 0.5102], ["Hf", 0.6796, 0.1451, 0.7814], ["O", 0.5965, 0.6633, 0.974], ["O", 0.0939, 0.9567, 0.6539], ["O", 0.419, 0.3364, 0.971], ["Hf", 0.0237, 0.2247, 0.7993], ["O", 0.8529, 0.9012, 0.8498], ["O", 0.6925, 0.9475, 0.531], ["O", 0.1805, 0.317, 0.9137], ["O", 0.5256, 0.7965, 0.556], ["O", 0.9579, 0.5606, 0.8247], ["Hf", 0.7853, 0.2355, 0.9357], ["Hf", 0.9083, 0.9984, 0.6578], ["O", 0.0758, 0.9732, 0.7963], ["Si", 0.6458, 0.3139, 0.5583], ["O", 0.7713, 0.5749, 0.7664], ["Hf", 0.1313, 0.5591, 0.7979], ["O", 0.7425, 0.3038, 0.8791], ["O", 0.2684, 0.5781, 0.7506], ["O", 0.018, 0.4991, 0.9222], ["O", 0.5287, 0.0157, 0.6581], ["Hf", 0.6057, 0.66, 0.7537], ["O", 0.2814, 0.9983, 0.8621], ["Si", 0.234, 0.2787, 0.7525], ["O", 0.7285, 0.4692, 0.9479], ["O", 0.0685, 0.6122, 0.652]]}, "structure_after_r2scan": {"lattice_angstrom": [[11.106, 0.0, 0.0], [0.0, 11.106, 0.0], [0.0, 0.0, 30.529]], "sites_fractional": [["Si", 0.957, 0.9564, 0.4607], ["Ge", 0.2921, 0.2438, 0.4556], ["Si", 0.0668, 0.5441, 0.4544], ["Ge", 0.2009, 0.7172, 0.4424], ["Si", 0.5276, 0.0013, 0.4452], ["Ge", 0.7133, 0.2319, 0.4597], ["Si", 0.4432, 0.5334, 0.4693], ["Ge", 0.753, 0.7417, 0.4522], ["Si", 0.1367, 0.3748, 0.4152], ["Ge", 0.3832, 0.1079, 0.4041], ["Si", 0.1053, 0.8802, 0.4104], ["Ge", 0.3733, 0.6348, 0.4067], ["Si", 0.601, 0.3627, 0.4132], ["Ge", 0.8797, 0.1288, 0.419], ["Si", 0.6288, 0.8624, 0.404], ["Ge", 0.8853, 0.6055, 0.4132], ["Si", 0.0048, 0.2496, 0.3689], ["Ge", 0.2367, 0.9936, 0.3634], ["Si", 0.9958, 0.7449, 0.3644], ["Ge", 0.2511, 0.4976, 0.3637], ["Si", 0.499, 0.245, 0.3614], ["Ge", 0.7542, 0.0045, 0.3652], ["Si", 0.5008, 0.7492, 0.3613], ["Ge", 0.7383, 0.4917, 0.3677], ["Si", 0.1223, 0.125, 0.3183], ["Ge", 0.3778, 0.375, 0.3183], ["Si", 0.1223, 0.625, 0.3183], ["Ge", 0.3778, 0.875, 0.3183], ["Si", 0.6223, 0.125, 0.3183], ["Ge", 0.8778, 0.375, 0.3183], ["Si", 0.6223, 0.625, 0.3183], ["Ge", 0.8778, 0.875, 0.3183], ["Si", 0.0027, 0.0, 0.2728], ["Ge", 0.2472, 0.25, 0.2728], ["Si", 0.0027, 0.5, 0.2728], ["Ge", 0.2472, 0.75, 0.2728], ["Si", 0.5027, 0.0, 0.2728], ["Ge", 0.7472, 0.25, 0.2728], ["Si", 0.5027, 0.5, 0.2728], ["Ge", 0.7472, 0.75, 0.2728], ["Si", 0.1223, 0.375, 0.2274], ["Ge", 0.3778, 0.125, 0.2274], ["Si", 0.1223, 0.875, 0.2274], ["Ge", 0.3778, 0.625, 0.2274], ["Si", 0.6223, 0.375, 0.2274], ["Ge", 0.8778, 0.125, 0.2274], ["Si", 0.6223, 0.875, 0.2274], ["Ge", 0.8778, 0.625, 0.2274], ["Si", 0.0027, 0.25, 0.1819], ["Ge", 0.2472, 0.0, 0.1819], ["Si", 0.0027, 0.75, 0.1819], ["Ge", 0.2472, 0.5, 0.1819], ["Si", 0.5027, 0.25, 0.1819], ["Ge", 0.7472, 0.0, 0.1819], ["Si", 0.5027, 0.75, 0.1819], ["Ge", 0.7472, 0.5, 0.1819], ["Si", 0.1223, 0.125, 0.1364], ["Ge", 0.3778, 0.375, 0.1364], ["Si", 0.1223, 0.625, 0.1364], ["Ge", 0.3778, 0.875, 0.1364], ["Si", 0.6223, 0.125, 0.1364], ["Ge", 0.8778, 0.375, 0.1364], ["Si", 0.6223, 0.625, 0.1364], ["Ge", 0.8778, 0.875, 0.1364], ["Si", 0.0034, 0.0014, 0.0919], ["Ge", 0.247, 0.2528, 0.0878], ["Si", 0.0027, 0.4991, 0.0892], ["Ge", 0.2454, 0.7549, 0.0907], ["Si", 0.5025, 0.0017, 0.0908], ["Ge", 0.7484, 0.2485, 0.0913], ["Si", 0.4994, 0.5059, 0.0919], ["Ge", 0.7465, 0.7485, 0.0892], ["Si", 0.1154, 0.3734, 0.0394], ["Ge", 0.3916, 0.1324, 0.0436], ["Si", 0.1225, 0.8836, 0.0447], ["Ge", 0.3833, 0.6374, 0.046], ["Si", 0.6216, 0.3807, 0.0495], ["Ge", 0.8891, 0.1315, 0.0462], ["Si", 0.6215, 0.8804, 0.0447], ["Ge", 0.8807, 0.6261, 0.0428], ["Si", 0.0025, 0.2374, 0.9915], ["Ge", 0.239, 0.0305, 0.0007], ["Si", 0.9955, 0.7658, 0.0011], ["Ge", 0.2269, 0.5375, 0.0049], ["Si", 0.5149, 0.264, 0.9998], ["Ge", 0.7724, 0.9919, 0.0024], ["Si", 0.5051, 0.7592, 0.9988], ["Ge", 0.7716, 0.4666, 0.0025], ["O", 0.1134, 0.1653, 0.8459], ["O", 0.5102, 0.0359, 0.7558], ["O", 0.1192, 0.1741, 0.7456], ["O", 0.6199, 0.2494, 0.7305], ["Hf", 0.8777, 0.6799, 0.7216], ["O", 0.2425, 0.6114, 0.5755], ["Si", 0.3989, 0.166, 0.5524], ["O", 0.2397, 0.7757, 0.8959], ["O", 0.1665, 0.5082, 0.8634], ["O", 0.8739, 0.8706, 0.9893], ["Hf", 0.1399, 0.9839, 0.722], ["O", 0.2849, 0.9373, 0.7711], ["O", 0.3871, 0.2731, 0.8728], ["O", 0.292, 0.6013, 0.6596], ["Hf", 0.5343, 0.343, 0.8432], ["Si", 0.2255, 0.596, 0.5236], ["Hf", 0.46, 0.3549, 0.7261], ["O", 0.7811, 0.0363, 0.9423], ["Hf", 0.1426, 0.1209, 0.9072], ["O", 0.4766, 0.0395, 0.5579], ["O", 0.1187, 0.6547, 0.9905], ["O", 0.8615, 0.3311, 0.988], ["Hf", 0.1576, 0.5165, 0.6935], ["O", 0.7751, 0.3065, 0.6773], ["O", 0.8931, 0.3584, 0.7704], ["Hf", 0.3516, 0.0008, 0.6323], ["O", 0.2761, 0.3621, 0.7131], ["Hf", 0.8349, 0.7049, 0.8387], ["O", 0.0413, 0.9742, 0.8988], ["O", 0.9082, 0.4546, 0.5968], ["O", 0.4444, 0.6985, 0.7992], ["O", 0.7267, 0.0441, 0.6836], ["Hf", 0.3889, 0.0569, 0.8041], ["O", 0.9627, 0.941, 0.5128], ["O", 0.9881, 0.7544, 0.5871], ["O", 0.009, 0.7474, 0.8691], ["O", 0.7546, 0.7189, 0.5093], ["O", 0.3402, 0.2103, 0.7701], ["O", 0.4707, 0.7862, 0.7226], ["O", 0.7142, 0.9729, 0.764], ["O", 0.238, 0.7267, 0.5002], ["Hf", 0.1149, 0.6476, 0.9194], ["Si", 0.5224, 0.7731, 0.8357], ["O", 0.9405, 0.1563, 0.6328], ["O", 0.6851, 0.3406, 0.7984], ["Hf", 0.3729, 0.8839, 0.9051], ["O", 0.8186, 0.9395, 0.6053], ["O", 0.719, 0.281, 0.5144], ["O", 0.1453, 0.369, 0.7848], ["O", 0.8501, 0.1354, 0.802], ["Hf", 0.8829, 0.8852, 0.9149], ["O", 0.4274, 0.8433, 0.9661], ["Hf", 0.3038, 0.7558, 0.7522], ["O", 0.0567, 0.375, 0.6783], ["O", 0.1732, 0.8042, 0.7093], ["O", 0.6983, 0.7659, 0.717], ["O", 0.4762, 0.9261, 0.4862], ["Hf", 0.599, 0.9288, 0.7118], ["Si", 0.0766, 0.409, 0.8885], ["O", 0.4708, 0.9104, 0.8426], ["O", 0.5455, 0.6041, 0.4941], ["O", 0.9204, 0.7846, 0.671], ["O", 0.293, 0.8106, 0.6201], ["O", 0.9664, 0.2061, 0.9381], ["Hf", 0.6374, 0.603, 0.9139], ["Hf", 0.8356, 0.8522, 0.5518], ["Hf", 0.8881, 0.6154, 0.62], ["Hf", 0.6035, 0.6389, 0.5572], ["O", 0.4925, 0.2761, 0.5485], ["O", 0.003, 0.7698, 0.9467], ["O", 0.8523, 0.8688, 0.4435], ["Hf", 0.8225, 0.418, 0.8319], ["O", 0.4703, 0.6238, 0.6023], ["O", 0.2771, 0.0437, 0.6858], ["O", 0.0942, 0.5374, 0.5082], ["O", 0.5034, 0.4744, 0.8927], ["O", 0.7518, 0.6977, 0.5901], ["Hf", 0.35, 0.3961, 0.9163], ["O", 0.4599, 0.4084, 0.7921], ["O", 0.8255, 0.5401, 0.682], ["O", 0.6203, 0.2098, 0.9684], ["O", 0.9527, 0.9935, 0.7238], ["O", 0.5085, 0.7313, 0.8866], ["O", 0.1298, 0.1445, 0.982], ["Hf", 0.6299, 0.1909, 0.6579], ["Hf", 0.9245, 0.3272, 0.6413], ["Hf", 0.7498, 0.4112, 0.731], ["O", 0.5732, 0.4973, 0.7208], ["O", 0.6387, 0.4604, 0.5637], ["O", 0.4884, 0.4036, 0.4473], ["Hf", 0.8828, 0.9533, 0.7852], ["O", 0.7242, 0.5531, 0.8563], ["Si", 0.5512, 0.9294, 0.5332], ["O", 0.9794, 0.3433, 0.8558], ["O", 0.8947, 0.7727, 0.7793], ["O", 0.6781, 0.2396, 0.5988], ["O", 0.6029, 0.1149, 0.4633], ["Hf", 0.1009, 0.7852, 0.6382], ["O", 0.1829, 0.7324, 0.8064], ["O", 0.2616, 0.5404, 0.9458], ["O", 0.6539, 0.7524, 0.8134], ["O", 0.7727, 0.7357, 0.9049], ["O", 0.3262, 0.5043, 0.5007], ["O", 0.545, 0.1562, 0.8275], ["O", 0.0289, 0.5822, 0.739], ["O", 0.3161, 0.1454, 0.5956], ["O", 0.4842, 0.2848, 0.6669], ["Si", 0.3369, 0.6613, 0.614], ["O", 0.2783, 0.0167, 0.9425], ["Hf", 0.1302, 0.8747, 0.845], ["O", 0.3101, 0.1862, 0.5089], ["Hf", 0.6665, 0.1442, 0.7813], ["O", 0.5889, 0.6639, 0.9733], ["O", 0.0804, 0.9573, 0.653], ["O", 0.412, 0.3347, 0.9716], ["Hf", 0.0112, 0.2245, 0.7991], ["O", 0.8433, 0.901, 0.8495], ["O", 0.6935, 0.9511, 0.5279], ["O", 0.1704, 0.3165, 0.9127], ["O", 0.5263, 0.8069, 0.558], ["O", 0.9449, 0.5607, 0.8236], ["Hf", 0.7762, 0.2365, 0.936], ["Hf", 0.8958, 0.0004, 0.6571], ["O", 0.0635, 0.9706, 0.7959], ["Si", 0.6338, 0.3179, 0.5565], ["O", 0.757, 0.5739, 0.7654], ["Hf", 0.119, 0.5606, 0.7973], ["O", 0.7331, 0.3029, 0.8792], ["O", 0.2552, 0.5791, 0.7497], ["O", 0.0084, 0.4986, 0.9218], ["O", 0.5145, 0.0163, 0.6577], ["Hf", 0.5922, 0.6594, 0.753], ["O", 0.2699, 0.9985, 0.8617], ["Si", 0.2212, 0.2792, 0.752], ["O", 0.7192, 0.4676, 0.9474], ["O", 0.0573, 0.6113, 0.6511]]}, "definitions": "The barrier for holes is the channel's valence edge less the insulator's, and that for electrons is the insulator's conduction edge less the channel's. By our own rule, the glass's valence edge passes over one filled level for every 20 anions, which in oxides usually puts it 0.2 to 0.7 eV under the highest, and with nitrogen can put it further. Its conduction edge passes over up to as many empty levels that are spread over fewer than ten atoms.", "run_times": ["r²SCAN and HSE06 on the channel's crystal in our DFT code (8 atoms): 40 s on 16 vCPUs (AMD EPYC).", "melt, quench and vibrations of the glass with PET-MAD, 6 runs (105 atoms): 2,193 to 2,435 s each on 4 vCPUs (AMD EPYC).", "r²SCAN relaxation of the glass in our DFT code, 6 runs (105 atoms): 224 to 977 s each on 16 vCPUs (AMD EPYC, Intel Xeon).", "levels of the glass in our DFT code, once with HSE06 and twice with dielectric-dependent PBE0, 6 runs (105 atoms): 405 to 776 s each on 16 vCPUs (AMD EPYC, Intel Xeon).", "melt and quench of the insulator on the channel with PET-MAD, 10 runs (224 atoms): 517 to 1,326 s each on 16 vCPUs (AMD EPYC, Intel Xeon).", "r²SCAN relaxation of the stack in our DFT code, 10 runs (224 atoms): 191 to 578 s each on 16 vCPUs (AMD EPYC, Intel Xeon)."]}